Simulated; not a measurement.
{"formula": "Mg5Rh2Au", "space_group": "Pbam", "property": "optical response and colour of a metal", "method": {"name": "r²SCAN", "program": "dft", "known_error": "In our tests on 21 metals, its reflectance near 633 nm missed the measured one by 4 percentage points in the median, but by 19 to 28 in copper, TiN and AuAl₂, and in an earlier test by 38 in VN."}, "notes": ["The spectrum is that of independent particles, without local fields or spin–orbit coupling. The free electrons' damping isn't calculated, but taken as 0.1 eV. The transitions between bands are smeared by 0.1 eV, and their lifetimes, which would smooth peaks and dips, are left out.", "A reflectance is a flat surface's at normal incidence, and the colour is that of its mirror reflection in daylight. They and ε are means over polarisations. The film is free-standing and has that mean ε, and the sunlight is AM1.5G. The sphere is far smaller than the wavelength, and a value for a range is a mean over photon energy. The dip is the lowest clear local minimum from 390 to 750 nm, and its place is only rough.", "The lowest plasmon is taken as the first energy at which ε₁ rises through zero with an ε₂ under 2, or under 5 if that zero is sharp. The strongest peak of energy loss can lie far higher. Over 8 eV ε₁ often grazes zero, so the plasmon can be many eV wide, and another zero could have counted. Its energy hasn't been tested against measurement."], "values": {"unscreened_plasma_energy_of_free_electrons_eV": 4.19, "least_unscreened_plasma_energy_over_polarisations_eV": 4.0, "polarisation_of_plasmon_and_onset": "none, as they are those of the mean ε", "lowest_plasmon_eV": 12.94, "interband_onset_eV": null, "reflectance_percent": {"450 nm": 53, "550 nm": 53, "633 nm": 53, "650 nm": 54}, "permittivity_at_633_nm": {"ε1": -2.9, "ε2": 14}, "dip_in_reflectance": {"wavelength_nm": 480, "reflectance_percent": 51}, "interband_ε2": {"0.5 eV": 106, "0.75 eV": 52, "1 eV": 30, "1.25 eV": 19, "1.5 eV": 14, "2 eV": 14, "3 eV": 13, "5 eV": 3.8}, "plasmonic_quality_−ε1/ε2_at_633_nm": 0.21, "colour_CIELAB": {"L*": 78, "a*": 0, "b*": 0, "C*": 1}, "sunlight_absorbed_by_an_opaque_piece_percent": 36, "daylight_through_a_10_nm_film_percent": 29, "width_of_hyperbolic_range_eV": 0.0, "absorption_of_a_small_sphere_in_water_um2_per_um3": {"400 to 700 nm": 19, "700 to 1350 nm": 6.3}, "mean_interband_ε2_from_800_to_2500_nm": 38}, "structure": {"cell": {"a": 5.595, "b": 10.982, "c": 4.344}, "sites": [["Mg", "2a", 0, 0, 0], ["Mg", "4g", 0.1002, 0.2621, 0], ["Mg", "4h", 0.1847, 0.6111, 0.5], ["Rh", "4h", 0.1708, 0.8624, 0.5], ["Au", "2c", 0, 0.5, 0]], "relaxed_in": "r²SCAN", "starting_structure": "a calculated one from the Alexandria database"}, "ground_state": {"method": "r²SCAN", "program": "dft", "energy_above_hull_meV_per_atom": 62, "magnetic_order": "none"}, "notes_on_the_results": {"notes": ["The free electrons' plasma energy is 4.19 eV (4.0 along a, 4.2 along b and 4.4 along c). The mean ε₁ first rises through zero at 8.64 eV, but with an ε₂ of 2.5 that is too damped to count as a plasmon. With such a loss a zero counts only if its width is under a fifth of its energy, and this one's width is more than that energy. The lowest zero that is sharp, or has little loss, is the plasmon at 12.94 eV.", "The mean ε₂ of the transitions between bands is already over 1 at 0.3 eV, the lowest energy that is looked at, so no onset is given. A clear window, in which it stays under 1 just above the plasmon, is looked for only where the plasmon lies under 5 eV.", "At 633 nm, by axis, ε is −2.3 + 14i along a, 0.11 + 15i along b and −6.5 + 13i along c. Depending on the polarisation, it reflects 51% along a, 49% along b and 59% along c, a contrast of 10 points.", "The absorption of a small sphere of it in water has no strong, clear peak between 0.5 and 5 eV, but rises to 126 μm² per μm³ by 5 eV. The sphere's plasmon needs ε₁ near −3.5 and a small ε₂.", "From 1.95 eV to 2.06 eV, ε₁ is negative for one polarisation and positive for another. But to count as hyperbolic it has to be larger in size than ε₂ in both, and no such range is 0.05 eV wide. Within that stretch it comes nearest at 2.00 eV, where ε is −1.7 + 15i along a, 0.28 + 16i along b and −6.0 + 13i along c."]}, "run_times": {"this_property": ["r²SCAN single point with independent-particle optics (16 atoms, 216 k-points, 206 bands, k·p interpolation between the k-points): 3.7 min on 4 vCPUs (Intel Xeon)."]}}